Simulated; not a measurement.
{"formula": "BaGe2O5", "space_group": "Cmce", "property": "large polarons", "method": {"name": "r²SCAN, by Fröhlich's model and Feynman's solution of it, from the band masses, the Born charges and the vibrations at Γ", "program": "dft", "known_error": "In our tests on six simple semiconductors and halides, the electrons' coupling lay within 20% of the value that follows from measurements in five (listed by Devreese, arXiv:cond-mat/0004497) and was half of it in CuCl (whose measured phonon we took from memory), and holes, edges of d or f bands and compounds of Pb, Bi or Po weren't tested."}, "notes": ["Masses are in electron masses, at the polar phonons' energy from each band edge, and α is the Fröhlich coupling. The model leaves out short-range forces, which can trap a carrier whatever its α.", "The remaining notes are on the crystal's structure and ground state.", "The measured crystal that matches it was made under high pressure, and may be only metastable at normal pressure.", "The gap in r²SCAN is typically 20 to 30% too narrow, by our tests."], "structure": {"cell": {"a": 5.546, "b": 9.874, "c": 14.358}, "sites": [["Ba", "8f", 0, 0.1627, 0.0807], ["Ge", "8f", 0, -0.0043, 0.3591], ["Ge", "8f", 0, 0.1723, 0.8176], ["O", "8e", 0.25, 0.2535, 0.25], ["O", "8f", 0, -0.0057, 0.2386], ["O", "8f", 0, 0.1674, 0.3989], ["O", "16g", 0.2437, 0.0905, 0.9063]], "relaxed_in": "r²SCAN", "starting_structure": "a measured one from the Crystallography Open Database"}, "values": {"electron_frohlich_coupling": 1.79, "electron_polaron_binding_meV": 102, "electron_polaron_mass_m_e": 0.46, "hole_frohlich_coupling": null, "hole_polaron_binding_meV": null, "hole_polaron_mass_m_e": null, "mean_longitudinal_polar_phonon_meV": 56}, "ground_state": {"method": "r²SCAN", "program": "dft", "energy_above_hull_meV_per_atom": 29, "magnetic_order": "none"}, "notes_on_the_results": {"notes": ["ε∞ is 3.77 and ε₀ is 13.5, and 1/ε∞ − 1/ε₀, as a mean over directions, is 0.191. The longitudinal polar modes that screen most lie between 18 and 94 meV. One mean stands for them only roughly.", "Electrons, at Γ: the conductivity mass is 0.33, and α uses ⟨√m⟩² = 0.33. Summed over the polar modes, α is 1.79, and with a mean phonon of 56 meV the length √(ħ/2mω) is 14.5 Å. The polaron is bound by 102 meV, and its mass is 0.46.", "Holes, at Γ: by our interpolation, one of their bands is flat, or curves the other way, in some direction, so no mass is given, and the model isn't applied.", "Each band within 0.12 eV of an edge is calculated out to 0.4 Å⁻¹ from it, and interpolated smoothly between the calculated directions. The conductivity mass is from the carriers' mean squared speed in those bands, by Boltzmann's weights. Their kT is set to two fifths of the phonons' energy, so that a parabolic band's current would be carried at that energy.", "For the coupling and the range of masses, a band is taken as a parabola in each direction, which understates α and the polaron's mass where it flattens further out. Where it doesn't reach the phonons' energy, the parabola is fitted where it comes nearest to that, and is rough. In the coupling, a split-off band counts by its Boltzmann factor at 300 K, or is left out if it's over 0.04 eV away and flat in some direction. A polaron's mass is the conductivity mass times the factor that Feynman's whole solution gives for the ellipsoid that best fits its band."]}, "run_times": {"this_property": ["r²SCAN DFPT Γ-point phonons, permittivity and Born charges with their ground state (32 atoms, 50 k-points, 72-point k-mesh for the field's response in a reduced basis): 15 min on 16 vCPUs (AMD EPYC).", "r²SCAN single point with band energies (32 atoms, 32 k-points, bands at 56 k-points): 17 s on 16 vCPUs (AMD EPYC).", "r²SCAN single point with band energies (32 atoms, 32 k-points, bands at 169 k-points): 18 min on 4 vCPUs (Intel Xeon).", "Together these used 5.2 vCPU-hours."]}}